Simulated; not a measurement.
{"material": "amorphous Zr₁O₁.₇₁N₀.₁₉ on GaAs", "family": "amorphous insulators on silicon, germanium and other cubic channels", "design": {"channel": "GaAs", "host": "Zr", "guest": null, "share": 0.5, "nitrogen": 0.1}, "what": "band alignment of amorphous Zr₁O₁.₇₁N₀.₁₉ and GaAs(001), as the mean of 10 stacks", "method": "A stack is periodic, with two abrupt interfaces on GaAs(001), and has no native oxide, interlayer, hydrogen or fixed charge. Both of the channel's faces end in Ga. The insulator has just enough extra anions to take the electrons of the faces' cut bonds. The insulator was melted and quenched between the faces by the learned potential PET-MAD, with every mass set to 25 u, under restraints that keep the channel whole, its back bonds free of anions, the anions apart and the film unpolarised. Then r²SCAN relaxed it for up to about eight steps at one k-point, with the channel's inner planes held, and lined up the two sides by the potentials at their atoms. The insulator's edges are medians over 6 cells of the glass alone, which PET-MAD quenched and r²SCAN relaxed. They are from PBE0 with 1/ε∞ of exact exchange, in one snapshot of PET-MAD's zero-point and 300 K vibrations. The channel's edges are HSE06's at r²SCAN's lattice, with the valence edge raised as spin–orbit coupling raises r²SCAN's. The code is our DFT code, but for the channel's lattice and spin–orbit shift and the glass's ε∞, which are VASP's. The optical permittivity is from r²SCAN in VASP.", "check_against_measurements": {"summary": "This method failed its check, against internal photoemission from one group on 12 channels and photoemission from seven groups on silicon. Between channels, a change in the insulator's conduction edge over the channel's valence edge was 0.68 eV off (root mean square), where 0.5 was allowed and predicting no change gives 0.70. A change of insulator was 0.69 eV off for electrons, against 0.64, and 0.87 for holes, against 0.92. Without silica, both were about twice as far off as predicting no change. Against internal photoemission, the conduction edges of insulators other than silica lay 0.5 eV too low on silicon, on average, and 0.5 eV too high on germanium. Barriers for holes were 0.7 eV too high on average, and Al₂O₃'s and HfO₂'s on silicon 0.9 to 2.3 eV too high. Nine of the alloy channels weren't compared, SiGe among them. The channel's gap, which the barrier for electrons subtracts, is unchecked, as are the density, the permittivity and the bonds.", "properties": {}}, "caveats": ["The potential feels no long-range field, and it sets where the ions near the interface end up, and so the interface's dipole. Melting eight pairs again in r²SCAN moved their mean barriers by up to 0.7 eV, and the standard errors leave that out.", "A stack has a gap if r²SCAN gives it over 0.3 eV at its one k-point. The others are averaged in, and the mean is unsound if they are the majority.", "By our own rule, a cell is partly crystallised if its cations' strongest Bragg peak is over half a perfect crystal's. Glassy ones have 0.15 to 0.4 of it, and some lie between.", "The hybrid's gaps of these glasses can miss those of real films by about 2 eV either way. Silica's is 9.9 eV against a measured 8.9 (Afanas'ev and Stesmans, 2000)."], "percent_of_stacks_with_a_gap": 100.0, "channel_gap_ev": 1.231, "values": {"electron_barrier_ev": 1.154, "hole_barrier_ev": 2.352, "insulator_gap_ev": 4.737, "density_g_cm3": 5.186, "optical_permittivity": 4.748}, "standard_errors_of_sampling": {"electron_barrier_ev": 0.058, "hole_barrier_ev": 0.087, "insulator_gap_ev": 0.108, "density_g_cm3": 0.04, "optical_permittivity": 0.043}, "standard_deviation_between_stacks_ev": 0.12, "with_the_glass_edges_from": {"r2scan": {"electron_barrier_ev": 0.834, "hole_barrier_ev": 1.661}, "hse06": {"electron_barrier_ev": 1.168, "hole_barrier_ev": 2.234}, "dielectric_dependent_pbe0_at_rest": {"electron_barrier_ev": 1.393, "hole_barrier_ev": 2.43}}, "partly_crystallised_but_counted_with_the_rest": {"stacks": "0 of 10", "cells_of_the_glass": "0 of 6"}, "definitions": "The barrier for holes is the channel's valence edge less the insulator's, and that for electrons is the insulator's conduction edge less the channel's. By our own rule, the glass's valence edge passes over one filled level for every 20 anions, which in oxides usually puts it 0.2 to 0.7 eV under the highest, and with nitrogen can put it further. Its conduction edge passes over up to as many empty levels that are spread over fewer than ten atoms.", "run_times": ["r²SCAN and HSE06 on the channel's crystal in our DFT code (8 atoms): 46 s on 16 vCPUs (Intel Xeon).", "melt, quench and vibrations of the glass with PET-MAD, 6 runs (99 atoms): 1,173 to 2,043 s each on 4 vCPUs (AMD EPYC, Intel Xeon).", "r²SCAN relaxation of the glass in our DFT code, 6 runs (99 atoms): 108 to 392 s each on 16 vCPUs (AMD EPYC).", "levels of the glass in our DFT code, once with HSE06 and twice with dielectric-dependent PBE0, 6 runs (99 atoms): 217 to 528 s each on 16 vCPUs (AMD EPYC, Intel Xeon).", "melt and quench of the insulator on the channel with PET-MAD, 10 runs (227 atoms): 546 to 1,511 s each on 16 vCPUs (AMD EPYC, Intel Xeon).", "r²SCAN relaxation of the stack in our DFT code, 10 runs (227 atoms): 198 to 579 s each on 16 vCPUs (AMD EPYC, Intel Xeon)."]}